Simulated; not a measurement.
{"formula": "Zn2Sn2As3P", "space_group": "C2", "property": "point defect", "of": {"defect": "Sn on Zn's site"}, "method": {"name": "r²SCAN+rVV10 supercell at one k-point, searched from several starting structures in PBEsol, corrected for its size, and set against HSE06's band edges", "program": "VASP 6.6.1, with our DFT code for the band edges and the permittivity, and pydefect 0.10.1 for the correction", "known_error": "This sort of defect wasn't checked systematically, but donors' levels deeper than 0.1 eV were 0.4 eV from measured ones on average, and anion vacancies' 0.6 eV; formation energies were 0.5 eV off for Schottky and Frenkel pairs, nearly all in halides, and a like calculation of neutral oxygen vacancies was 0.8 eV off."}, "notes": ["Charges from +2 to −2 were calculated, in a supercell of 48 atoms whose images lie 10.8 Å apart. There, at one mean-value k-point, away from Γ, VASP relaxed 19 defect structures with PBEsol, and then, with r²SCAN+rVV10, the best at each charge that the defect held. A relaxation stops, often at its first step in the second functional, once it is predicted to gain under 4 meV more in the first or 8 meV in the second, and that gain is counted. One that runs out of steps may have up to 50 meV left. The size correction (after Kumagai and Oba) uses a static permittivity of 14.5 to 15.1 by axis.", "Only the nearest neighbours are listed, so longer bonds may be left out."], "caution": "Some of these results are doubtful; see the notes after them.", "structure": {"cell": {"a": 12.968, "b": 5.792, "c": 5.775, "beta": 116.44}, "sites": [["Zn", "4c", 0.1206, 0, 0.8604], ["Sn", "4c", 0.1244, 0.4877, 0.3776], ["As", "2a", 0, 0.7662, 0], ["As", "4c", 0.2499, 0.7416, 0.7769], ["P", "2b", 0, 0.2252, 0.5]], "relaxed_in": "r²SCAN+rVV10", "starting_structure": "a calculated one from the Open Quantum Materials Database"}, "values": {"host_band_gap_eV": 0.97, "stable_charges": [2, 1, 0], "transition_levels": [{"charges": "+2/+1", "above_valence_band_eV": 0.95, "below_conduction_band_eV": 0.02, "kind": "shallow donor"}, {"charges": "+1/0", "above_valence_band_eV": 0.96, "below_conduction_band_eV": 0.0, "kind": "shallow donor"}], "formation_energy_with_fermi_level_at_valence_band_top_eV": {"+2": -0.28, "+1": 0.68, "0": 1.64}, "formation_energy_with_fermi_level_in_mid_gap_eV": 0.69, "growth_for_these_energies": {"favours_the_defect": "most", "chemical_potentials_from_elements_at_0_K_eV": {"Sn": -0.07, "Zn": -0.71}, "in_equilibrium_with": ["solid ZnSnP₂ from the Materials Project", "solid SnAs from the Materials Project"]}, "opposite_growth": {"chemical_potentials_from_elements_at_0_K_eV": {"Sn": -0.13, "Zn": -0.17}, "in_equilibrium_with": ["solid ZnSnAs₂ from the Materials Project", "solid ZnP₂ from the Materials Project", "solid Zn₃P₂ from the Materials Project"], "adds_to_formation_energy_eV": 0.59}}, "ground_state": {"method": "r²SCAN+rVV10", "program": "our DFT code", "energy_above_hull_meV_per_atom": 2, "magnetic_order": "none"}, "notes_on_the_results": {"notes": ["Aligned by the mean electrostatic potential, HSE06's valence-band top lies 0.19 eV below r²SCAN+rVV10's, and its conduction-band bottom 0.21 eV above r²SCAN+rVV10's, whose gap is 0.57 eV with the supercell's settings. These values leave out spin–orbit coupling, which narrows the ground state's gap by 0.07 eV. Unless it is said below, a deep level stays put while those edges move, so its depth changes by that edge's shift.", "The level (+2/+1) is shallow: no deeper state of its electron was found by a search that began in PBEsol, and a hydrogen-like model with a calculated band mass of 0.072 free-electron masses binds it by roughly 0.018 eV. The level (+1/0) is shallow: no deeper state of its electron was found by a search that began in PBEsol, and a hydrogen-like model with a calculated band mass of 0.072 free-electron masses binds it by under 0.01 eV.", "At a charge of +2, it has 1 P at 2.55 Å and 3 As at 2.62 Å, where Zn had 1 P at 2.36 Å and 3 As at 2.46 Å.", "At a charge of 0 it or the atoms near it can rearrange, but the best such structure that was found misses being stable by 0.17 eV where it comes nearest: it has 1 P at 2.57 Å and 3 As at 2.66 to 3.21 Å, where Zn had 1 P at 2.36 Å and 3 As at 2.46 Å, and lies 1.1 Å off the site.", "These energies put the crystal 2 meV per atom above its competing phases of other formulas, which is within the functional's error, so it is taken as level with them, which narrows the chemical potentials' range or fixes them.", "With the Fermi level at the valence-band top, the formation energy is 3.29 eV at a charge of −1 and 4.46 eV at −2. By these runs those charges are never stable, and in a larger cell the defect may not keep them.", "With the Fermi level less than 0.14 eV above the valence-band top its energy is below zero, so it would form until it had pushed the Fermi level back.", "The remaining notes are on the crystal's structure and ground state.", "At its size, the gap in r²SCAN+rVV10 is typically 20 to 40% too narrow, by our tests, and can be under half the real one."]}, "run_times": {"this_property": ["Our DFT code, r²SCAN single point, 2 runs (8 atoms): 11 s (48 k-points) and 22 s (200 k-points) on 4 vCPUs (AMD EPYC).", "Our DFT code, r²SCAN single point with band energies (8 atoms, 135 k-points, bands at 172 k-points): 15 s on 16 vCPUs (AMD EPYC).", "Our DFT code, r²SCAN single point with band energies, 2 runs (8 atoms): 12 s (5×5×5 k-mesh, bands at 4 k-points) and 19 s (135 k-points, bands at 5 k-points) on 4 vCPUs (AMD EPYC).", "Our DFT code, HSE06 single point with band energies (8 atoms, 75 k-points, bands at 3 k-points): 1.9 min on 16 vCPUs (AMD EPYC).", "Our DFT code, r²SCAN DFPT Γ-point phonons, permittivity and Born charges with their ground state (8 atoms, 200 k-points, further k-points of its own for the field's response): 3.7 min on 16 vCPUs (AMD EPYC).", "pydefect, finite-size charge corrections, 19 runs: 2 to 4 s each on 4 vCPUs (AMD EPYC), summing to 46 s.", "Its runs, timed or not, include those on the perfect crystal, and any on an element, but not those behind its hull of competing phases."]}}